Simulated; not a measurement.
{"formula": "SrCa2Te3", "space_group": "P-3m1", "property": "Seebeck coefficient against doping and temperature", "of": {"carriers": "holes"}, "method": {"name": "Boltzmann equation at a constant relaxation time, on r²SCAN's bands with spin–orbit coupling and without rVV10", "program": "The DFT code and BoltzTraP2 26.3.1", "known_error": "In our only tests with gaps over 1 eV in r²SCAN, on three oxides and TiCoSb, whose gaps reach 2.2 eV, it fell short of all 14 measured coefficients, typically by a third. Our checks add no k-points between the lines that a note describes, so a value can occasionally be off by several times what they show, above all where many bands cross near an edge, as in a supercell."}, "notes": ["Each mass is that of one parabolic band with as many holes and the same conductivity or Seebeck coefficient.", "The values without an axis are for grains of all orientations side by side.", "While one sign of carrier conducts, the coefficient depends on how the relaxation time changes with energy, and not on its length. The second set of values has scattering in proportion to the density of states, which in doped crystals missed measurements by more, nearly always falling short, and sometimes had the wrong sign.", "The highest power factor is sought among the dopings of 10¹⁷ to 10²¹ per cm³ that give the coefficient the carriers' own sign, and leave the Fermi level within 0.5 eV of the gap.", "Doping only moves the Fermi level in the static crystal's bands, which is crude at 10²¹ per cm³. Phonon drag and polarons are left out, and whether the crystal can be so doped or so heated isn't calculated.", "The remaining notes are on the crystal's structure and ground state.", "The gap in r²SCAN+rVV10 is typically 20 to 30% too narrow, by our tests.", "With spin–orbit coupling a gap in r²SCAN+rVV10 is usually too narrow, so it needn't be nearer the real one than the gap without."], "values": {"net_doping_per_cm3": [1e+18, 1e+19, 1e+20, 1e+21], "seebeck_coefficient_microvolt_per_K": {"300 K": [449, 257, 97, 23], "600 K": [545, 348, 166, 46], "900 K": [600, 403, 214, 69]}, "seebeck_coefficient_with_scattering_by_density_of_states_microvolt_per_K": {"300 K": [383, 199, 61, 2], "600 K": [484, 289, 114, 7], "900 K": [538, 341, 155, 17]}, "seebeck_coefficient_by_axis_microvolt_per_K": {"a": {"300 K": [453, 259, 97, 25], "600 K": [546, 349, 166, 51], "900 K": [602, 405, 216, 76]}, "c": {"300 K": [442, 252, 97, 17], "600 K": [542, 346, 164, 35], "900 K": [597, 399, 209, 55]}}, "conductivity_over_relaxation_time_1e18_per_ohm_m_s": {"300 K": [0.055, 0.55, 5.1, 36], "600 K": [0.051, 0.51, 4.8, 34], "900 K": [0.047, 0.47, 4.5, 33]}, "conductivity_over_relaxation_time_by_axis_1e18_per_ohm_m_s": {"a": {"300 K": [0.054, 0.54, 5.1, 36], "600 K": [0.051, 0.5, 4.8, 35], "900 K": [0.047, 0.47, 4.5, 34]}, "c": {"300 K": [0.058, 0.57, 5.2, 35], "600 K": [0.052, 0.52, 4.9, 33], "900 K": [0.047, 0.47, 4.5, 30]}}, "undoped_seebeck_coefficient_microvolt_per_K": {"900 K": -259}, "undoped_seebeck_coefficient_with_scattering_by_density_of_states_microvolt_per_K": {"900 K": null}, "undoped_seebeck_coefficient_by_axis_microvolt_per_K": {"a": {"900 K": -258}, "c": {"900 K": -260}}, "undoped_conductivity_over_relaxation_time_1e18_per_ohm_m_s": {"900 K": 0.00022}, "undoped_conductivity_over_relaxation_time_by_axis_1e18_per_ohm_m_s": {"a": {"900 K": 0.00022}, "c": {"900 K": 0.00022}}, "undoped_carriers_of_each_sign_per_cm3": {"900 K": 1900000000000000.0}, "fermi_level_below_the_valence_band_top_eV": {"300 K": [-0.06, 0.0, 0.1, 0.4], "600 K": [-0.19, -0.07, 0.08, 0.39], "900 K": [-0.34, -0.16, 0.04, 0.38]}, "conductivity_mass_in_electron_masses": {"300 K": [0.51, 0.51, 0.55, 0.79], "600 K": [0.55, 0.55, 0.58, 0.82], "900 K": [0.6, 0.6, 0.63, 0.87]}, "seebeck_mass_in_electron_masses": {"300 K": [0.71, 0.72, 0.75, 0.76], "600 K": [0.74, 0.75, 0.76, 0.77], "900 K": [0.76, 0.77, 0.78, 0.79]}, "highest_power_factor_over_relaxation_time_1e10_W_per_m_K2_s": {"300 K": 5.1, "600 K": 14, "900 K": 23}, "doping_at_that_power_factor_per_cm3": {"300 K": 5e+19, "600 K": 1e+20, "900 K": 2e+20}, "seebeck_coefficient_at_that_power_factor_microvolt_per_K": {"300 K": 136, "600 K": 140, "900 K": 150}, "gap_of_these_bands_eV": 1.69}, "structure": {"cell": {"a": 4.564, "c": 11.18}, "sites": [["Sr", "1a", 0, 0, 0], ["Ca", "2d", "1/3", "2/3", 0.3384], ["Te", "1b", 0, 0, 0.5], ["Te", "2d", "1/3", "2/3", 0.8222]], "relaxed_in": "r²SCAN+rVV10", "starting_structure": "a calculated one from the Open Quantum Materials Database"}, "ground_state": {"method": "r²SCAN+rVV10", "program": "dft", "energy_above_hull_meV_per_atom": 6, "magnetic_order": "none"}, "notes_on_the_results": {"notes": ["The bands have a gap of 1.69 eV, against a gap of 1.96 eV without spin–orbit coupling.", "Within 0.3 eV of their top, the valence bands have maxima at Γ (one valley) and at Γ (one valley, 0.02 eV lower).", "The sums count the calculated bands' states within 1.2 eV of the band edges, with BoltzTraP2's limit on the Fermi function's argument (fd._FD_XMAX) set to 60. For the second set, our script finds the mean squared velocity at each energy in bins of 0.005 meV, on up to eight randomly shifted k-meshes.", "BoltzTraP2 interpolated the bands from 500 k-points that symmetry leaves distinct, and misses further points near the edges by about 1 meV. The crystal's lattice planes lie up to 11.2 Å apart, so each k-point near a band edge was put on a line of 12 across the zone, at right angles to those planes. As a check, the sums were repeated with lines of half as many, and with a Fourier series that is smoother from one line to the next, each time with other random shifts. That changes the given tables of Seebeck coefficients and conductivities by 5% or less, with a coefficient's size taken as at least 86 μV/K and at most 500. Any that it changes by over 5%, or doesn't give, is null, as is an axis's coefficient wherever its conductivity is. So is any mass or power factor that rests on one, or itself changes by over 10%, or whose best doping isn't settled.", "The undoped values hang on the gap, and the coefficient above all on the assumption that electrons and holes have the same relaxation time. At 900 K they hold only for a perfect crystal, since a real one's defects can outnumber so few carriers. At 300 and 600 K so few carriers cross the gap that they aren't given."]}, "run_times": {"this_property": ["r²SCAN single point, 2 runs (6 atoms): 7 s (50 k-points) and 12 s (243 k-points) on 4 vCPUs (AMD EPYC).", "r²SCAN single point with band energies, 2 runs (6 atoms, 50 k-points): 10 s (bands at 20 k-points) and 15 s (bands at 52 k-points) on 4 vCPUs (AMD EPYC).", "r²SCAN+SOC single point with band energies, 3 runs (6 atoms, 50 k-points): from 13 s (bands at 31 k-points) to 35 s (bands at 102 k-points) on 16 vCPUs (Intel Xeon), summing to 69 s.", "r²SCAN+SOC single point with band energies, 2 runs (6 atoms, 50 k-points): 1.9 min (bands at 152 k-points) and 2.3 min (bands at 151 k-points) on 4 vCPUs (Intel Xeon).", "BoltzTraP2, band interpolation and Boltzmann transport, 3 runs (6 atoms, 8 bands): from 19 s (500 irreducible k-points) to 21 s (401 irreducible k-points) on 4 vCPUs (AMD EPYC), summing to 60 s.", "BoltzTraP2, band interpolation and search for valleys (6 atoms, 8 bands, 203 irreducible k-points): 3 s on 4 vCPUs (AMD EPYC).", "Together these used 42 vCPU-minutes."]}}